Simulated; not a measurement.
{"formula": "CoIr3", "space_group": "C2/m", "property": "Bader charges", "method": {"name": "r²SCAN, with Bader's analysis of the density", "program": "our DFT code", "known_error": "In our tests on over 100 crystals, our DFT code's and VASP's mean charges of an element differed by 0.01 e in the median, and by about 0.3 e at most, in perchlorates, where our DFT code's match a calculation with all the electrons."}, "notes": ["A Bader charge is not an oxidation state: in a salt it's usually smaller, and in an alloy it also counts how the atoms share the space.", "Our own script averages the atoms' charges, and gives any maximum of the density on a bond between two like atoms of a non-metal or metalloid to those atoms.", "Electrons between the atoms, as in an electride, count as an atom's unless the density has a maximum there.", "The values leave out spin–orbit coupling.", "The remaining notes are on the crystal's structure and ground state.", "r²SCAN puts the magnetic metals Cr, Fe and Co too low in energy beside many of their compounds, so one that has been made can seem unstable, most of all where that element is among its competing phases.", "r²SCAN can give a metal moments that are too large, or that the real one lacks, and can choose the wrong order."], "structure": {"cell": {"a": 8.836, "b": 2.693, "c": 4.62, "beta": 100.29}, "sites": [["Co", "2a", 0, 0, 0], ["Ir", "2d", 0, 0.5, 0.5], ["Ir", "4i", 0.2507, 0, 0.7532]], "relaxed_in": "r²SCAN", "starting_structure": "a calculated one from the Alexandria database"}, "values": {"mean_charges_e": {"Co": 0.53, "Ir": -0.18}, "mean_basin_volumes_Å3": {"Co": 9.7, "Ir": 14.8}}, "ground_state": {"method": "r²SCAN", "program": "our DFT code", "energy_above_hull_meV_per_atom": 4, "magnetic_order": "antiferromagnetic"}, "run_times": {"this_property": ["Our DFT code, r²SCAN single point with Bader charges (16 atoms, 1,080 k-points, spin-polarised): 2.2 min on 16 vCPUs (AMD EPYC)."]}}